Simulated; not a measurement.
{"formula": "PaH3", "space_group": "Pm-3n", "property": "surface energy and work function", "of": {"face": "(2 1 0)", "terminations": ["2 H, with PaH2 at 0.46 Å beneath it as cut", "H, with 4 H at 0.44 Å beneath it as cut"]}, "method": {"name": "r²SCAN on a slab", "program": "dft", "known_error": "In our r²SCAN tests on four faces of Fe and Ni, work functions were 0.25 to 1.0 eV too low, and Fe's mean surface energy matched measurement; other magnets' are untested."}, "notes": ["The slab was started in the crystal's magnetic order, and no other was tried at the face.", "Its f electrons can settle in other orbitals than the crystal's, which isn't checked directly. In our tests that moved a metal's surface energy by about 0.1 J/m², and made an oxide's far too high.", "The surface stress is rough: in our test on one face of a metal, it went from 0.8 to 1.9 N/m with the mesh and the thickness.", "The moments are sizes, for each element's outermost atoms, however deep those lie. Each is within a sphere whose radius is about 0.4 of its atom's shortest bond, so a change in that bond at the face changes the value by that alone.", "The cut isn't flat, but goes round some atoms.", "The slab's two sides differ, so its energy and stress are their means, and any pair of numbers is in the order of the terminations.", "The slab is bare and stoichiometric. A learned potential (PET-OMat) chose its cut and starting positions, from which r²SCAN relaxed it, with its middle held. A reconstruction may have been missed, and no other thickness was tried.", "The values leave out spin–orbit coupling.", "The remaining notes are on the crystal's structure and ground state.", "Few compounds of Pa have been made, so a missing competing phase is likelier than usual.", "A partly filled 5f shell has several states in r²SCAN, and a calculation can end in one that is up to 0.1 eV per atom above the lowest, with another gap and another ranking of the magnetic orders. In our tests, r²SCAN's volumes for metals with moments on uranium, plutonium or americium ran from 6% too small to 15% too large.", "The ground state's moments on protactinium are the spins alone, without the orbital moments that spin–orbit coupling brings. The real moments on protactinium, and their order, may be quite different, and in many such metals they vanish.", "DFT can miss strong correlation in the 5f bands of protactinium, so the real states at the Fermi level may be quite different.", "r²SCAN can give a metal moments that are too large, or that the real one lacks, and can choose the wrong order."], "caution": "The crystal's structure or ground state is in some doubt; see the notes after the results.", "structure": {"cell": {"a": 6.711}, "sites": [["Pa", "2a", 0, 0, 0], ["Pa", "6c", 0.25, 0, 0.5], ["H", "24k", 0, 0.1544, 0.303]], "relaxed_in": "r²SCAN", "starting_structure": "a calculated one from the Materials Project", "slab": {"atoms": 128, "thickness_A": 12.0, "surface_cell": {"a": 6.71, "b": 15.01, "gamma": 90.0}}}, "values": {"mean_surface_energy_J_per_m2": 1.2, "work_function_eV": [2.81, 2.93], "mean_tensile_surface_stress_averaged_over_directions_N_per_m": 0.9, "outer_atoms_move_out_from_slab_middle_A": [{"H": -0.16}, {"H": -0.16}], "moment_within_spheres_of_topmost_atoms_μB": [{"Pa": 0.73}, {"Pa": 0.83}], "their_moment_within_spheres_in_the_crystal_μB": [{"Pa": 0.77}, {"Pa": 0.97}]}, "ground_state": {"method": "r²SCAN", "program": "dft", "energy_above_hull_meV_per_atom": 0, "magnetic_order": "ferromagnetic"}, "notes_on_the_results": {"notes": ["The cut breaks 31.8 Pa–H (2.28 to 2.37 Å) and 16.9 Pa–Pa (3.36 to 3.75 Å) bonds per nm², besides 3.0 H–H (2.07 Å) contacts, for the two new faces together.", "Another cut of this face gives 1.24 J/m², as the mean of its two sides.", "The remaining notes are on the crystal's structure and ground state.", "Only estimates put some other structures of this formula higher, so one may still be lower. They rest partly on a stored DFT result in the DFT code's r²SCAN, and partly on a structure that a learned potential relaxed, and DFT didn't."]}, "run_times": {"this_property": ["The learned potential PET-OMat, first guess at the structure, which DFT may not use (32 atoms): 12 s on 4 vCPUs (AMD EPYC).", "The learned potential PET-OMat, screening and relaxations of candidate slabs, 5 runs: from 14 s (at most 96 atoms) to 3.5 min (at most 200 atoms, 5 faces) on 16 vCPUs (AMD EPYC), summing to 8.4 min.", "r²SCAN relaxation in a fixed cell, 5 runs (spin-polarised, cell with vacuum): from 3.5 min (64 atoms, 36 k-points, 6 steps) to 21 min (128 atoms, 18 k-points, 10 steps) on 16 vCPUs (AMD EPYC), summing to 52 min.", "r²SCAN single point, 8 runs (spin-polarised): from 69 s (32 atoms, 810 k-points) to 19 min (128 atoms, 36 k-points, cell with vacuum) on 16 vCPUs (AMD EPYC), summing to 53 min.", "Together these used 30 vCPU-hours.", "These runs were for 5 cuts of its faces together."]}}